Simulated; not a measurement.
{"material": "amorphous Hf₆₃Ti₁₉Al₁₈ oxide", "family": "amorphous high-κ oxides", "design": {"base": "Hf", "second": "Al", "second_percent": 18, "third": "Ti", "third_percent": 19, "fourth": null, "fourth_percent": 0, "nitrogen": 0}, "nominal_atomic_percent": {"Al": 6.19, "Hf": 21.65, "O": 65.64, "Ti": 6.53}, "method": "One cell of this glass, which learned potentials quenched from the melt and DFT then relaxed. One cell's values scatter about the glass's. Springs kept the hot anions from pairing. So fast a quench leaves more disorder than a real glass has, and the composition may really crystallise or unmix. VASP then calculated the cells in r²SCAN+rVV10 at one k-point, without spin. A cell counts as relaxed if no force is over 0.15 eV/Å. A learned potential proposes how the ions follow a strain or a field, and directions in which it slides are pinned. That can leave one cell's modulus a fifth too high. The moduli are Voigt's averages, an upper bound. Neighbours are counted within 1.32 times the cation's usual distance to its three nearest anions, and their means are over the cations. The mean bond length averages each kind of bond's median. The formation energy is from the elements' crystals and molecules, whose runs had their own cutoff and k-meshes, with no correction. The electrons' responses are plain r²SCAN's. The spectrum is of independent electrons on a finer mesh, with the empty bands raised by HSE06's shift. Tauc's line is fitted where α is 30,000 to 200,000 per cm, and no gap is given where it ends well below the cells' lowest transitions. The index is at 633 nm, from ε∞ in a finite field, with that spectrum's dispersion.", "check_against_measurements": {"summary": "Against measurements on dense films and bulk glasses of oxides and oxynitrides, this method's mean error, and its root-mean-square error in a change, were: density 1% low and 5% (45 cases); Young's modulus 18% low and 21% (29 cases); index 1% high and 3% (34 cases); dielectric constant κ 3% low and 37% (76 cases); Tauc gap 13% low and 23% (31 cases, and 1 with no value). Over amorphous materials of all sorts, they were 1% high and 2% for 50 bond lengths, and 1% high and 13% for 53 coordination numbers. No formation energy or thermal conductivity was compared.", "properties": {"density": {"bar": "met", "least_change_taken_as_resolved": "12%"}, "Young's modulus": {"bar": "missed, with an error in a change of 21% (23% among films), against a bar of 11% and 64% for predicting no change", "least_change_taken_as_resolved": "26%"}, "refractive index": {"bar": "missed, with an error in a change of 4.1% among films, against a bar of 3.5% and 19% for predicting no change", "least_change_taken_as_resolved": "7%"}, "dielectric constant κ": {"bar": "missed, with an error in a change of 37% (45% among films), against a bar of 15% and 90% for predicting no change", "least_change_taken_as_resolved": "57%"}, "Tauc gap": {"bar": "missed, with an error in a change of 23%, against a bar of 9% and 39% for predicting no change", "least_change_taken_as_resolved": "26%"}, "mean bond length": {"bar": "missed, with an error in a change of 2.7% among films, against a bar of 2% and 22% for predicting no change", "least_change_taken_as_resolved": "4%"}, "mean coordination number": {"bar": "missed, with an error in a change of 13% (15% among films), against a bar of 10% and 69% for predicting no change", "least_change_taken_as_resolved": "17%"}}}, "atoms_in_the_cell": {"Al": 6, "Hf": 21, "O": 65, "Ti": 7}, "density_g_per_cm3": 7.364, "youngs_modulus_gpa": 111.9, "mean_coordination": 6.0, "mean_bond_length_angstrom": 2.039, "formation_energy_ev_per_atom": -3.541, "bulk_modulus_gpa": 108.894, "shear_modulus_gpa": 42.108, "failures": [], "structure_from_the_learned_potential": {"cubic_cell_side_angstrom": 10.57, "positions_angstrom": {"Al": [[8.008, 9.114, 5.806], [1.638, 1.444, 5.387], [9.176, 4.987, 7.722], [6.811, 6.968, 2.721], [2.912, 7.002, 6.825], [5.723, 8.386, 8.248]], "Hf": [[4.687, 9.289, 2.642], [6.562, 4.086, 5.119], [1.255, 4.677, 5.005], [2.367, 8.74, 0.512], [10.484, 1.703, 2.354], [9.129, 4.586, 2.797], [4.196, 2.341, 3.294], [0.318, 9.294, 6.627], [2.848, 1.468, 10.51], [3.819, 5.602, 3.609], [0.335, 2.391, 7.769], [8.406, 2.462, 10.167], [5.613, 3.982, 0.933], [8.452, 1.471, 5.122], [8.383, 9.815, 1.991], [7.736, 6.423, 10.369], [10.073, 9.99, 9.985], [1.752, 4.454, 1.476], [1.011, 6.325, 8.894], [3.486, 3.93, 8.493], [5.025, 0.375, 5.297]], "O": [[9.38, 10.228, 5.594], [1.422, 2.361, 1.142], [1.491, 7.807, 7.483], [5.008, 3.748, 7.232], [1.846, 5.604, 3.163], [3.832, 2.851, 1.318], [9.719, 9.37, 8.226], [4.56, 9.067, 4.756], [4.427, 7.828, 7.1], [1.177, 0.552, 6.879], [5.261, 0.551, 3.123], [9.319, 6.169, 9.055], [4.28, 8.156, 1.007], [8.426, 6.427, 1.8], [3.214, 1.119, 4.689], [7.338, 7.877, 4.544], [10.556, 10.385, 1.526], [10.561, 5.504, 1.396], [6.532, 2.205, 0.807], [5.388, 4.122, 3.049], [10.029, 5.64, 4.386], [6.05, 7.089, 9.424], [8.689, 0.843, 3.144], [7.972, 5.279, 6.44], [7.05, 1.648, 8.897], [6.783, 8.326, 6.856], [4.874, 0.764, 7.186], [9.21, 3.038, 1.41], [6.694, 8.768, 2.16], [3.003, 3.729, 4.066], [1.773, 3.059, 6.212], [6.998, 10.558, 5.396], [0.58, 7.897, 10.29], [3.617, 5.513, 1.486], [0.8, 0.781, 3.921], [9.273, 3.457, 8.534], [4.591, 2.056, 9.411], [5.851, 9.782, 9.258], [6.106, 6.087, 1.205], [7.307, 2.611, 6.461], [4.645, 4.767, 9.881], [9.699, 8.501, 2.954], [5.097, 7.227, 3.389], [2.116, 2.479, 8.869], [8.132, 3.256, 4.052], [8.241, 0.324, 0.266], [2.966, 7.237, 9.754], [2.67, 6.201, 5.298], [0.346, 3.524, 3.338], [1.698, 4.838, 10.063], [1.35, 8.857, 4.864], [0.269, 5.121, 7.128], [2.69, 9.8, 2.412], [2.733, 5.582, 7.824], [4.306, 0.18, 0.609], [7.466, 5.577, 3.805], [8.856, 8.373, 0.384], [7.45, 4.422, 10.357], [1.732, 10.353, 10.068], [9.994, 2.294, 6.002], [10.117, 1.37, 9.42], [5.481, 2.388, 4.872], [1.332, 7.879, 2.052], [9.36, 7.812, 6.121], [5.291, 5.771, 5.37]], "Ti": [[5.815, 0.732, 10.202], [8.635, 6.487, 5.187], [0.992, 9.422, 3.27], [5.557, 7.588, 5.438], [4.458, 6.583, 0.044], [10.207, 7.373, 1.445], [5.882, 2.179, 7.595]]}}, "structure_relaxed_by_dft": {"cubic_cell_side_angstrom": 10.602, "positions_angstrom": {"Al": [[8.03, 9.119, 5.818], [1.664, 1.415, 5.398], [9.171, 5.017, 7.806], [6.859, 6.994, 2.757], [2.911, 6.997, 6.859], [5.737, 8.423, 8.295]], "Hf": [[4.708, 9.256, 2.713], [6.609, 4.069, 5.083], [1.281, 4.668, 4.941], [2.418, 8.844, 0.511], [10.504, 1.705, 2.364], [9.172, 4.61, 2.772], [4.215, 2.309, 3.24], [0.328, 9.338, 6.661], [2.726, 1.523, 10.461], [3.868, 5.593, 3.626], [0.273, 2.542, 7.758], [8.397, 2.457, 10.215], [5.618, 4.036, 0.944], [8.468, 1.438, 5.111], [8.431, 9.827, 1.981], [7.774, 6.476, 10.448], [10.119, 10.082, 10.006], [1.821, 4.44, 1.527], [1.031, 6.342, 8.977], [3.527, 3.968, 8.543], [5.051, 0.386, 5.302]], "O": [[9.402, 10.239, 5.639], [1.373, 2.373, 1.118], [1.466, 7.779, 7.497], [5.009, 3.763, 7.243], [1.892, 5.671, 3.166], [3.783, 2.895, 1.272], [9.775, 9.379, 8.268], [4.595, 9.079, 4.813], [4.451, 7.806, 7.142], [1.191, 0.549, 6.881], [5.258, 0.512, 3.104], [9.345, 6.202, 9.122], [4.306, 8.188, 1.052], [8.479, 6.47, 1.828], [3.244, 1.125, 4.68], [7.356, 7.863, 4.586], [0.017, 10.42, 1.532], [0.028, 5.535, 1.425], [6.45, 2.181, 0.789], [5.421, 4.113, 3.05], [10.071, 5.615, 4.425], [6.091, 7.143, 9.483], [8.738, 0.821, 3.145], [8.023, 5.278, 6.464], [7.004, 1.672, 8.958], [6.794, 8.373, 6.893], [4.948, 0.763, 7.197], [9.21, 3.034, 1.429], [6.736, 8.787, 2.21], [2.978, 3.713, 3.936], [1.735, 3.057, 6.118], [7.021, 10.558, 5.35], [0.623, 7.926, 10.334], [3.699, 5.51, 1.509], [0.806, 0.798, 3.929], [9.159, 3.47, 8.572], [4.509, 2.087, 9.407], [5.839, 9.831, 9.303], [6.139, 6.15, 1.233], [7.304, 2.591, 6.439], [4.7, 4.83, 9.907], [9.762, 8.536, 2.959], [5.131, 7.228, 3.43], [2.075, 2.572, 8.828], [8.201, 3.254, 4.06], [8.351, 0.366, 0.3], [3.016, 7.319, 9.798], [2.731, 6.145, 5.345], [0.369, 3.556, 3.288], [1.767, 4.879, 10.161], [1.345, 8.884, 4.881], [0.27, 4.954, 7.304], [2.734, 9.814, 2.462], [2.735, 5.608, 7.891], [4.128, 0.164, 0.499], [7.515, 5.578, 3.801], [8.907, 8.407, 0.391], [7.467, 4.447, 10.487], [1.671, 10.412, 10.058], [9.967, 2.269, 6.039], [10.129, 1.426, 9.398], [5.496, 2.386, 4.827], [1.376, 7.941, 2.038], [9.389, 7.808, 6.141], [5.356, 5.756, 5.379]], "Ti": [[5.675, 0.779, 10.212], [8.676, 6.477, 5.213], [1.009, 9.454, 3.277], [5.575, 7.579, 5.494], [4.489, 6.632, 0.065], [10.294, 7.4, 1.443], [5.917, 2.211, 7.603]]}}, "run_times": ["melt and quench on the learned potential PET-MAD-S 1.6 (with VASP's single points, to correct its pressure), 6 runs (96 to 102 atoms): 5,588 to 12,072 s each on 4 vCPUs (AMD EPYC).", "r²SCAN+rVV10 relaxation in VASP, 6 runs (96 to 102 atoms): 594 to 2,069 s each on 16 vCPUs (AMD EPYC, Intel Xeon).", "r²SCAN response to a field in VASP, 4 runs (96 to 102 atoms): 815 to 1,773 s each on 16 vCPUs (AMD EPYC, Intel Xeon).", "r²SCAN+rVV10 force constants in VASP, 4 runs (96 to 102 atoms): 577 to 1,248 s each on 16 vCPUs (AMD EPYC, Intel Xeon).", "r²SCAN+rVV10 elastic constants in VASP, 6 runs (96 to 102 atoms): 870 to 1,799 s each on 16 vCPUs (AMD EPYC, Intel Xeon).", "HSE06 levels in VASP, 4 runs (96 to 102 atoms): 182 to 347 s each on 16 vCPUs (AMD EPYC, Intel Xeon).", "r²SCAN optical spectrum in VASP, 4 runs (96 to 102 atoms): 507 to 1,001 s each on 16 vCPUs (AMD EPYC, Intel Xeon)."]}